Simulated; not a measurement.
{"formula": "C16H22Fe3N2O20P4", "space_group": "P-1", "property": "plasma frequency and Fermi velocity", "method": {"name": "r²SCAN+rVV10", "program": "The DFT code and BoltzTraP2 26.3.1", "known_error": "In our tests on 28 metals, its plasma frequencies missed the measured ones by 13% in the median and were mostly too high, most of all in the magnets Fe and FeSn, at 1.7 and 2.6 times the measured."}, "notes": ["BoltzTraP2 interpolated the bands from 506 irreducible k-points. The sums over the Fermi surface are at 300 K, without spin–orbit coupling. The plasma frequency is Drude's, unscreened. All electrons are taken to have one mean free path λ, which isn't calculated. Correlations that make electrons heavier are left out.", "These are the figures of the magnetic order that is given, and can change much with that order.", "The remaining notes are on the crystal's structure and ground state.", "Without a U, r²SCAN+rVV10 can turn an insulating salt or complex with moments into a metal.", "r²SCAN+rVV10 can give a metal moments that are too large, or that the real one lacks, and can choose the wrong order."], "caution": "Some of these results are doubtful; see the notes after them.", "values": {"plasma_frequency_eV": 0.13, "rms_fermi_velocity_1e5_m_per_s": 0.2, "resistivity_times_mean_free_path_1e-16_ohm_m2": 635, "lowest_plasma_frequency_eV": 0.08, "highest_plasma_frequency_eV": 0.2, "resistivity_times_mean_free_path_along_best_axis_1e-16_ohm_m2": 301, "resistivity_times_mean_free_path_along_worst_axis_1e-16_ohm_m2": null, "spin_polarisation_of_current_percent": -74}, "structure": {"cell": {"a": 8.831, "b": 8.831, "c": 9.977, "alpha": 102.29, "beta": 109.21, "gamma": 108.56}, "sites": [["N", "2i", 0.4518, 0.6782, 0.9998], ["H", "2i", 0.0101, 0.6579, 0.0719], ["H", "2i", 0.0444, 0.5265, 0.6305], ["H", "2i", 0.1006, 0.8555, 0.5138], ["H", "2i", 0.0878, 0.7879, 0.8632], ["H", "2i", 0.1161, 0.3011, 0.2271], ["H", "2i", 0.1257, 0.5942, 0.2148], ["H", "2i", 0.3035, 0.5114, 0.0728], ["H", "2i", 0.3332, 0.7496, 0.6743], ["H", "2i", 0.4031, 0.1574, 0.0775], ["H", "2i", 0.439, 0.2787, 0.8981], ["H", "2i", 0.485, 0.8762, 0.3905], ["Fe", "1a", 0, 0, 0], ["Fe", "2i", 0.2616, 0.2513, 0.5362], ["C", "2i", 0.0212, 0.6381, 0.1784], ["C", "2i", 0.0845, 0.8111, 0.3029], ["C", "2i", 0.1493, 0.4962, 0.8449], ["C", "2i", 0.162, 0.5681, 0.7343], ["C", "2i", 0.2994, 0.556, 0.979], ["C", "2i", 0.3217, 0.6934, 0.7592], ["C", "2i", 0.4272, 0.4874, 0.4253], ["C", "2i", 0.4676, 0.7475, 0.8948], ["P", "2i", 0.0834, 0.101, 0.7349], ["P", "2i", 0.2833, 0.9654, 0.3014], ["O", "2i", 0.0036, 0.0809, 0.3802], ["O", "2i", 0.0197, 0.2406, 0.1231], ["O", "2i", 0.1319, 0.7869, 0.4451], ["O", "2i", 0.1451, 0.112, 0.8989], ["O", "2i", 0.2298, 0.0152, 0.1645], ["O", "2i", 0.2421, 0.216, 0.716], ["O", "2i", 0.2699, 0.3974, 0.4029], ["O", "2i", 0.3795, 0.1131, 0.4541], ["O", "2i", 0.4047, 0.8713, 0.2896], ["O", "2i", 0.4711, 0.5547, 0.3385]], "relaxed_in": "r²SCAN+rVV10", "starting_structure": "a measured one from the Crystallography Open Database"}, "ground_state": {"method": "r²SCAN+rVV10", "program": "dft", "energy_above_hull_meV_per_atom": 190, "magnetic_order": "ferrimagnetic", "kind_of_order_is_decided_in_this_method": false}, "notes_on_the_results": {"notes": ["The plasma frequency is 0.20 eV at 11° from [101], 0.10 at 15° from the normal to the ac plane and 0.08 at 12° from [10−1], with a root mean square of 0.13.", "The resistivity times λ is 301 × 10⁻¹⁶ Ω m² at 6° from [101], 1100 at 13° from the normal to the ac plane and 1900 at 13° from [10−1], with a harmonic mean of 635. A product of over 999 isn't given as a value, since it is only rough, and the k-mesh's noise can make it far too low.", "The mean plasma frequency is 0.05 eV for the majority spin and 0.13 eV for the minority spin, which add in squares. In these sums the two spins have 0.09 and 0.08 states per eV and atom, with root-mean-square velocities of 0.099 and 0.26 × 10⁵ m/s. With one relaxation time, the current's spin polarisation is 74%, in favour of the minority spin.", "A plasma frequency under 0.2 eV may be mostly the k-mesh's noise.", "The remaining notes are on the crystal's structure and ground state.", "The magnetic order is undecided, since the lowest states are too close to rank with confidence.", "The ground state's Fermi level lies less than 0.1 eV above a gap of about 0.4 eV, with 1 electron between them for every 67 atoms."]}, "run_times": {"this_property": ["r²SCAN+rVV10 single point with band energies, 6 runs (67 atoms, 180 k-points, spin-polarised): from 4.3 min (bands at 62 k-points) to 5.2 min (bands at 320 k-points) on 16 vCPUs (AMD EPYC), summing to 28 min.", "BoltzTraP2, band interpolation and Boltzmann transport, 3 runs (67 atoms, 7 bands): from 2 s (62 irreducible k-points) to 3 s (506 irreducible k-points) on 4 vCPUs (AMD EPYC), summing to 8 s.", "Together these used 7.3 vCPU-hours."]}}